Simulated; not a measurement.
{"formula": "C7H10N2", "space_group": "P2_1/c", "property": "point defect", "of": {"defect": "Si on N's site", "site_is_one_of": [["N", "4e", 0.3414, 0.1824, 0.4266], ["N", "4e", 0.504, 0.5351, 0.7665]]}, "method": {"name": "r²SCAN+rVV10 supercell at one k-point, searched from several starting structures in PBEsol, corrected for its size, and set against HSE06's band edges", "program": "VASP 6.6.1, with our DFT code for the band edges and the permittivity, and pydefect 0.10.1 for the correction", "known_error": "Twenty-four acceptors' levels were 0.26 eV from measured ones on average, and mostly too deep; formation energies were 0.5 eV off for Schottky and Frenkel pairs, nearly all in halides, and a like calculation of neutral oxygen vacancies was 0.8 eV off."}, "notes": ["Charges from +1 to −1 were calculated, in a supercell of 152 atoms whose images lie 10.7 Å apart. There, at one mean-value k-point, away from Γ, VASP relaxed twelve defect structures with PBEsol, and then, with r²SCAN+rVV10, the best at each charge that the defect held. A relaxation stops, often at its first step in the second functional, once it is predicted to gain under 4 meV more in the first or 8 meV in the second, and that gain is counted. One that runs out of steps may have up to 50 meV left. The size correction (after Kumagai and Oba) uses a static permittivity of 2.9 to 3.8 by axis.", "Only the nearest neighbours are listed, so longer bonds may be left out.", "The remaining notes are on the crystal's structure and ground state.", "In a crystal of molecules, the gap in r²SCAN+rVV10 was typically 35 to 45% narrower than by G₀W₀ in our tests."], "caution": "Some of these results are doubtful; see the notes after them.", "values": {"stable_charges": null, "transition_levels": null, "formation_energy_with_fermi_level_at_valence_band_top_eV": null, "formation_energy_with_fermi_level_in_mid_gap_eV": null}, "structure": {"cell": {"a": 11.506, "b": 7.467, "c": 7.603, "beta": 89.79}, "sites": [["C", "4e", 0.0984, 0.1721, 0.3302], ["C", "4e", 0.1572, 0.5563, 0.6036], ["C", "4e", 0.1883, 0.0594, 0.2398], ["C", "4e", 0.2391, 0.6629, 0.5196], ["C", "4e", 0.3046, 0.0664, 0.2939], ["C", "4e", 0.3546, 0.6537, 0.5717], ["C", "4e", 0.3886, 0.5401, 0.7077], ["H", "4e", 0.0128, 0.1514, 0.2725], ["H", "4e", 0.0668, 0.5631, 0.5649], ["H", "4e", 0.0918, 0.1404, 0.4708], ["H", "4e", 0.1188, 0.1848, 0.8219], ["H", "4e", 0.2141, 0.7507, 0.4128], ["H", "4e", 0.2768, 0.2417, 0.4961], ["H", "4e", 0.42, 0.7313, 0.5022], ["H", "4e", 0.4022, 0.1302, 0.5095], ["H", "4e", 0.4397, 0.0987, 0.8167], ["H", "4e", 0.4671, 0.5905, 0.208], ["N", "4e", 0.3414, 0.1824, 0.4266], ["N", "4e", 0.504, 0.5351, 0.7665]], "relaxed_in": "r²SCAN+rVV10", "starting_structure": "a measured one from the Crystallography Open Database"}, "ground_state": {"method": "r²SCAN+rVV10", "program": "our DFT code", "energy_above_hull_meV_per_atom": 105, "magnetic_order": "none"}, "notes_on_the_results": {"notes": ["The band edges are HSE06's, by our DFT code, 4.3 eV apart. Aligned by the mean electrostatic potential, HSE06's valence-band top lies 0.40 eV below r²SCAN+rVV10's, and its conduction-band bottom 0.37 eV above r²SCAN+rVV10's, whose gap is 3.53 eV with the supercell's settings. Unless it is said below, a deep level stays put while those edges move, so its depth changes by that edge's shift.", "The defect's levels aren't settled, since at a charge of +1 the whole cell rearranged.", "The study goes on without counting those runs of the defect, so none of the numbers below is settled. As the Fermi level rises through the gap, the defect's charge goes from +1 to 0, then −1. (+1/0) lies 1.53 eV above the valence-band top and 2.77 eV below the conduction-band bottom. (0/−1) lies 2.35 eV above the valence-band top and 1.95 eV below the conduction-band bottom.", "At a charge of −1, it has 2 H at 1.52 Å, where N had 2 H at 1.02 Å, and lies 0.8 Å off the site, and 3 H atoms have moved 0.7 to 0.9 Å off their sites. At a charge of 0, with one unpaired electron and 55% of the atoms' spin on one Si, it has 2 H at 1.48 Å, where N had 2 H at 1.02 Å, and lies 0.5 Å off the site, and one H atom has moved 1.3 Å off its site. At a charge of +1, it has 2 H at 1.46 Å, where N had 2 H at 1.02 Å, and lies 0.8 Å off the site, and 2 H atoms have moved 1.4 Å away from the defect's site.", "Formation energy, not settled: 5.09 eV with the Fermi level in mid-gap (3.56 eV at the valence-band top and 3.14 eV at the conduction-band bottom), with chemical potentials, counted from the elements at 0 K, of −2.52 eV for Si and −0.49 eV for N, in equilibrium with elemental C, solid CH₄ from the Materials Project, solid NH₃ from the Materials Project and solid Si₂N₃H from Alexandria. By these energies the crystal can't form from H₂ and N₂ at 1000 K and 1 bar (−0.71 eV for H and −1.03 eV for N), so, of the growths that its competing phases allow, the one that needs the least of those gases is taken, whether or not it is the best. These energies put the crystal 105 meV per atom above its competing phases of other formulas, so it is taken as level with them, which narrows the chemical potentials' range or fixes them.", "At a charge of −1 the defect can capture a hole from the valence-band top, which frees 2.35 eV. Its luminescence isn't settled, since its levels aren't, so these numbers are only for information. The atoms then move, by 4.4 amu^½ Å in mass-weighted distance, and give 0.70 eV to phonons, so the emission peaks at 1.65 eV. Of that relaxation, 0.10 eV is the correction for the cell's size, mostly for the ions' polarisation beyond it. The motion and its forces are only those within the cell. By the forces that set off that motion, the phonons' mean energy is 91 meV, and so the Huang–Rhys factor is 7.6. That makes the band 0.59 eV wide at half its height in the cold, and 0.61 eV at 300 K. The two states' parabolas cross 0.98 eV up, which is the classical barrier to capture without light. Any error in HSE06's gap passes into these energies.", "At a charge of +1 at least one starting structure didn't settle, or rearranged the whole cell, and is left out. It didn't settle on every site, so a lower one may have been missed.", "These further numbers aren't settled. Another state at a charge of +1 isn't counted, since the whole cell rearranged. If it is counted, then by r²SCAN+rVV10's own states, at +1, 0 and −1, (+1/0) lies 2.12 eV above the valence-band top.", "The remaining notes are on the crystal's structure and ground state.", "Its volume ends 8% smaller than in the measured structure from which it began. The calculation leaves out thermal and zero-point expansion."]}, "run_times": {"this_property": ["Our DFT code, r²SCAN single point, 2 runs (76 atoms): 11 s (18 k-points) and 16 s (75 k-points) on 16 vCPUs.", "Our DFT code, r²SCAN single point with band energies, 3 runs (76 atoms): from 22 s (32 k-points, bands at 4 k-points) to 40 s (18 k-points, bands at 67 k-points) on 16 vCPUs (Intel Xeon), summing to 86 s.", "Our DFT code, HSE06 single point with band energies (76 atoms, 8 k-points, bands at 2 k-points): 3.9 min on 16 vCPUs (Intel Xeon).", "Our DFT code, r²SCAN DFPT Γ-point phonons, permittivity and Born charges with their ground state (76 atoms, 18 k-points, further k-points of its own for the field's response): 2.0 min on 16 vCPUs (AMD EPYC).", "pydefect, finite-size charge corrections, 15 runs: 2 to 4 s each on 4 vCPUs, summing to 36 s.", "Its runs, timed or not, include those on the perfect crystal, and any on an element, but not those behind its hull of competing phases."]}}